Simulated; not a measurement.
{"formula": "PbGeO3", "space_group": "R-3", "property": "electric field gradients and quadrupole couplings", "method": {"name": "r²SCAN", "program": "dft", "known_error": "In our tests on 74 crystals, 83 quadrupole couplings of various elements lay typically 10% from the measured ones, and within 25% four times in five, though small ones can be far off."}, "notes": ["The gradients are for atoms at rest. Vzz is the tensor's principal value of largest size. A coupling is the size of eQVzz/h, for the isotope's tabulated quadrupole moment Q (Stone, IAEA, INDC(NDS)-0833, 2021). A site's number counts its element's sites in the structure's order.", "Spin–orbit coupling is left out, which can move the gradients at and beside Pb. In our tests it moved some heavy elements' by next to nothing, and Bi's in Bi₂Se₃ by over half.", "We haven't compared a gradient at Pb with measurement, so the known error doesn't cover it.", "The remaining notes are on the crystal's structure and ground state.", "The gap in r²SCAN is typically 20 to 30% too narrow, by our tests.", "With spin–orbit coupling a gap in r²SCAN is usually too narrow, so it needn't be nearer the real one than the gap without."], "caution": "Some of these results are doubtful; see the notes after them.", "structure": {"cell": {"a": 15.636, "c": 7.289}, "sites": [["Pb", "18f", 0.0466, 0.2542, 0.463], ["Ge", "18f", 0.0428, 0.2204, 0.9778], ["O", "18f", 0.0004, 0.2538, 0.7852], ["O", "18f", 0.0167, 0.4532, 0.8013], ["O", "18f", 0.056, 0.8769, 0.8986]], "relaxed_in": "r²SCAN", "starting_structure": "a measured one from the Crystallography Open Database"}, "values": {"sites": {"Pb": {"Vzz_1e21_V_per_m2": -26.8, "asymmetry": 0.49}, "Ge": {"Vzz_1e21_V_per_m2": -4.42, "asymmetry": 0.67, "isotope": "73Ge", "quadrupole_coupling_size_MHz": 21.0, "highest_NQR_line_MHz": 3.36}, "O1": {"Vzz_1e21_V_per_m2": 9.12, "asymmetry": 0.84, "Vzz_axis": "towards a neighbouring Ge", "isotope": "17O", "quadrupole_coupling_size_MHz": 5.64, "highest_NQR_line_MHz": 1.53}, "O2": {"Vzz_1e21_V_per_m2": 8.57, "asymmetry": 0.12, "Vzz_axis": "towards a neighbouring Ge", "isotope": "17O", "quadrupole_coupling_size_MHz": 5.3, "highest_NQR_line_MHz": 1.59}, "O3": {"Vzz_1e21_V_per_m2": 11.3, "asymmetry": 0.66, "Vzz_axis": "at 26° to its shortest bond (to Ge)", "isotope": "17O", "quadrupole_coupling_size_MHz": 6.98, "highest_NQR_line_MHz": 1.95}}}, "ground_state": {"method": "r²SCAN", "program": "dft", "energy_above_hull_meV_per_atom": 0, "magnetic_order": "none"}, "notes_on_the_results": {"notes": ["By Löwdin's projections, O1's p orbital along the axis of Vzz holds 1.53 electrons, and the two across it 1.76 each on average; O2's p orbital along the axis of Vzz holds 1.54 electrons, and the two across it 1.75 each on average; O3's p orbital along the axis of Vzz holds 1.50 electrons, and the two across it 1.79 each on average. These counts move charge from anions to cations, so they compare only between sites with like neighbours, and to about 0.03 electron. In our tests such counts followed large changes of a gradient, but not always those of about 10%.", "Where the asymmetry is near 1, Vzz's sign and axis say little.", "The remaining notes are on the crystal's structure and ground state.", "The ground state's band edges weren't searched for again with spin–orbit coupling, so its gap with that may be too wide."]}, "run_times": {"this_property": ["r²SCAN single point with electric field gradients (30 atoms, 80 k-points): 13 s on 16 vCPUs (AMD EPYC).", "r²SCAN single point (30 atoms, 80 k-points): 17 s on 16 vCPUs (AMD EPYC).", "Together these used 8.0 vCPU-minutes."]}}